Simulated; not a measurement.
{"formula": "V6AlSn", "space_group": "Pm-3", "property": "optical response and colour of a metal", "method": {"name": "r²SCAN", "program": "dft", "known_error": "In our tests on 21 metals, its reflectance near 633 nm missed the measured one by 4 percentage points in the median, but by 19 to 28 in copper, TiN and AuAl₂, and in an earlier test by 38 in VN."}, "notes": ["The spectrum is that of independent particles, without local fields or spin–orbit coupling. The free electrons' damping isn't calculated, but taken as 0.1 eV. The transitions between bands are smeared by 0.1 eV, and their lifetimes, which would smooth peaks and dips, are left out.", "A reflectance is a flat surface's at normal incidence, and the colour is that of its mirror reflection in daylight. They and ε are means over polarisations. The film is free-standing and has that mean ε, and the sunlight is AM1.5G. The sphere is far smaller than the wavelength, and a value for a range is a mean over photon energy.", "These are the figures of the magnetic order that is given, and can change much with that order. The plasma energy and colour can be far off if the moments are false. Its magnetic order, with its orbitals, has less symmetry than the structure, and so adds to any difference between polarisations. Domains, or warmth, would average that part out.", "The lowest plasmon is taken as the first energy at which ε₁ rises through zero with an ε₂ under 2, or under 5 if that zero is sharp. The strongest peak of energy loss can lie far higher. Over 8 eV ε₁ often grazes zero, so the plasmon can be many eV wide, and another zero could have counted. Its energy hasn't been tested against measurement.", "The remaining notes are on the crystal's structure and ground state.", "r²SCAN can give a metal moments that are too large, or that the real one lacks, and can choose the wrong order."], "caution": "The crystal's structure or ground state is in some doubt; see the notes after the results.", "structure": {"cell": {"a": 4.94}, "sites": [["V", "6f", 0.2429, 0, 0.5], ["Al", "1a", 0, 0, 0], ["Sn", "1b", 0.5, 0.5, 0.5]], "relaxed_in": "r²SCAN", "starting_structure": "a calculated one from the Materials Project"}, "values": {"unscreened_plasma_energy_of_free_electrons_eV": 2.0, "lowest_plasmon_eV": 18.63, "interband_onset_eV": null, "reflectance_percent": {"450 nm": 54, "550 nm": 58, "633 nm": 55, "650 nm": 55}, "permittivity_at_633_nm": {"ε1": 7.2, "ε2": 27}, "interband_ε2": {"0.5 eV": 60, "0.75 eV": 50, "1 eV": 41, "1.25 eV": 34, "1.5 eV": 27, "2 eV": 27, "3 eV": 20, "5 eV": 8.5}, "colour_CIELAB": {"L*": 80, "a*": -3, "b*": 2, "C*": 3}, "sunlight_absorbed_by_an_opaque_piece_percent": 42, "daylight_through_a_10_nm_film_percent": 16, "width_of_hyperbolic_range_eV": null, "absorption_of_a_small_sphere_in_water_um2_per_um3": {"400 to 700 nm": 11, "700 to 1350 nm": 4.1}, "mean_interband_ε2_from_800_to_2500_nm": 42}, "ground_state": {"method": "r²SCAN", "program": "dft", "energy_above_hull_meV_per_atom": 59, "magnetic_order": "antiferromagnetic"}, "notes_on_the_results": {"notes": ["The free electrons' plasma energy is 2.00 eV (2.0 at 35° from a, 2.0 at 44° from c and 1.9 at 55° from c). The mean ε₁ first rises through zero at 0.17 eV, but with an ε₂ of 111 that is too damped to count as a plasmon. The lowest zero that is sharp, or has little loss, is the plasmon at 18.63 eV.", "The mean ε₂ of the transitions between bands is already over 1 at 0.3 eV, the lowest energy that is looked at, so no onset is given. A clear window, in which it stays under 1 just above the plasmon, is looked for only where the plasmon lies under 5 eV.", "At 633 nm, depending on the polarisation, the reflectance runs from 50 to 58%, a contrast of 8 points.", "The absorption of a small sphere of it in water has no strong, clear peak between 0.5 and 5 eV, but rises to 63 μm² per μm³ by 5 eV. The sphere's plasmon needs ε₁ near −3.5 and a small ε₂.", "From 2.18 eV to 2.97 eV, ε₁ is negative for one polarisation and positive for another, and that is the widest of several such stretches. But to count as hyperbolic it has to be larger in size than ε₂ in both, and no such range is 0.05 eV wide. Within that stretch it comes nearest at 2.71 eV, where ε is −2.9 + 19i at 35° from a and 3.2 + 21i at 55° from a.", "The order of its spins splits polarisations that the structure makes alike, so its contrast between polarisations and any hyperbolic range may owe something to that order, and aren't given as values.", "The remaining notes are on the crystal's structure and ground state.", "In its magnetic order, a distortion strains the crystal by up to 0.6% and shifts atoms by up to 0.05 Å, which is averaged out in the structure that is given."]}, "run_times": {"this_property": ["r²SCAN single point with independent-particle optics (8 atoms, 686 k-points, 116 bands, k·p interpolation between the k-points, spin-polarised): 81 s on 16 vCPUs (AMD EPYC)."]}}